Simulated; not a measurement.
{"formula": "AgCu3V4O12", "space_group": "Im-3", "property": "surface energy and work function", "of": {"face": "(2 1 1)", "terminations": ["O, with O at 0.39 Å beneath it as cut", "O, with O at 0.60 Å beneath it as cut"]}, "method": {"name": "r²SCAN on a slab", "program": "dft", "known_error": "In our r²SCAN tests on four faces of Fe and Ni, work functions were 0.25 to 1.0 eV too low, and Fe's mean surface energy matched measurement; other magnets' are untested."}, "notes": ["The slab was started in the crystal's magnetic order, and no other was tried at the face.", "The surface stress is rough: in our test on one face of a metal, it went from 0.8 to 1.9 N/m with the mesh and the thickness.", "The moments are sizes, for each element's outermost atoms, however deep those lie. Each is within a sphere whose radius is about 0.4 of its atom's shortest bond, so a change in that bond at the face changes the value by that alone.", "The cut isn't flat, but goes round some atoms.", "The cut breaks 12.4 V–O (1.91 Å), 9.3 Ag–O (2.60 Å) and 3.1 Cu–O (1.96 Å) bonds per nm², besides 9.3 Cu–O (2.67 Å) contacts, for the two new faces together.", "The slab's two sides differ, so its energy and stress are their means, and any pair of numbers is in the order of the terminations.", "The slab is bare and stoichiometric. A learned potential (PET-OMat) chose its cut and starting positions, from which r²SCAN relaxed it, with its middle held. A reconstruction may have been missed, and no other thickness was tried.", "The remaining notes are on the crystal's structure and ground state.", "The measured crystal that matches it was made under high pressure, and may be only metastable at normal pressure.", "r²SCAN binds monovalent Cu in oxides too weakly against divalent Cu and the metal, by about 0.1 eV for each Cu atom in our test against measurement. So it makes Cu₂O unstable against CuO and Cu, though the real one is stable.", "Without a U, r²SCAN can turn an insulating oxide or halide with moments into a metal.", "r²SCAN can give a metal moments that are too large, or that the real one lacks, and can choose the wrong order."], "caution": "Some of these results are doubtful; see the notes after them.", "values": {"mean_surface_energy_J_per_m2": 0.78, "work_function_eV": [5.32, 5.45], "mean_tensile_surface_stress_averaged_over_directions_N_per_m": 0.1, "outer_atoms_move_out_from_slab_middle_A": [{"O": 0.4}, {"O": 0.12}], "moment_within_spheres_of_topmost_atoms_μB": [{"V": 0.04, "Cu": 0.25}, {"V": 0.01, "Cu": 0.36}], "their_moment_within_spheres_in_the_crystal_μB": [{"V": 0.53, "Cu": 0.48}, {"V": 0.53, "Cu": 0.48}]}, "structure": {"cell": {"a": 7.252}, "sites": [["Ag", "2a", 0, 0, 0], ["Cu", "6b", 0, 0.5, 0.5], ["V", "8c", 0.25, 0.25, 0.25], ["O", "24g", 0, 0.1875, 0.3053]], "relaxed_in": "r²SCAN", "starting_structure": "a measured one from the Crystallography Open Database", "slab": {"atoms": 80, "thickness_A": 11.8, "surface_cell": {"a": 6.28, "b": 10.26, "gamma": 90.0}}}, "ground_state": {"method": "r²SCAN", "program": "dft", "energy_above_hull_meV_per_atom": 63, "magnetic_order": "ferrimagnetic"}, "notes_on_the_results": {"notes": ["Relaxing moves Ag atoms by up to 2.1 Å, so the values are of a face that has rearranged, and may no longer end as it was cut."]}, "run_times": {"this_property": ["The learned potential PET-OMat, first guess at the structure, which DFT may not use (20 atoms): 7 s on 4 vCPUs (AMD EPYC).", "The learned potential PET-OMat, screening and relaxations of candidate slabs, 4 runs: from 2.9 min (at most 96 atoms, 1 face) to 5.0 min (at most 140 atoms, 5 faces) on 16 vCPUs, summing to 16 min.", "r²SCAN relaxation in a fixed cell, 5 runs (spin-polarised, cell with vacuum): from 1.9 min (60 atoms, 25 k-points, 12 steps) to 13 min (80 atoms, 24 k-points, 10 steps) on 16 vCPUs, summing to 37 min.", "r²SCAN single point, 3 runs (spin-polarised): from 7 s (20 atoms, 1,053 k-points) to 18 s (80 atoms, 54 k-points, cell with vacuum) on one H100 GPU, summing to 35 s.", "r²SCAN single point, 6 runs (spin-polarised): from 2.6 min (20 atoms, 1,152 k-points) to 16 min (80 atoms, 45 k-points, cell with vacuum) on 16 vCPUs, summing to 38 min.", "Together these used 24 vCPU-hours and 35 s of an H100.", "These runs were for 5 cuts of its faces together."]}}